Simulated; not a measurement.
{"material": "amorphous SiO₂/largely crystalline HfO₂ with an oxide layer of 75% Pa and 25% Ga", "family": "dipole layers between amorphous silica and largely crystalline hafnia", "design": {"dopant": "Pa", "codopant": "Ga", "share": 25}, "added_cations_1e14_per_cm2": {"Ga": 1.81, "Pa": 5.44}, "method": "Learned potentials made this structure. NEP89 quenched the two films, and PET-MAD relaxed them, and then, with every mass set to 25 u, melted the middle of the stack at 5000 K, held it at 3200 K for 4.5 ps, cooled it to 1400 K in 9 ps and then to 100 K, and relaxed it. r²SCAN at 500 eV (PAW, Γ point, dipole correction) then relaxed it for up to 12 steps, towards 0.12 eV/Å. Atoms tagged 0 stayed where the potentials put them, and those tagged 2 moved as one body. The undoped stacks' and crystalline oxides' values were calculated beforehand in the DFT code, with the same PAW files. A threshold shift is the vacuum step of a blank, which is the same stack with a layer of HfO₂, less this stack's.", "check_against_measurements": "This method missed its check: for six elements, differences between mean shifts were 0.32 V off, where 0.25 was allowed and predicting no change gives 0.44. That supports a large change's direction, and not its size. The other quantities are unchecked. No measured shift was compared for Ga. No measured shift was compared for Pa.", "limits": "There is no silicon channel, gate metal or fixed charge, and the layer was put at the interface by hand. The potentials have no explicit long-range electrostatics. PET-MAD's energies favour large dipoles more than r²SCAN's do, so it probably exaggerates differences between layers. The slab's free faces can set its gap. The melt's height is fixed by an assumed volume for each oxide, which the added thickness mostly repeats.", "note": "This is one small glass. Its step scatters from glass to glass by 0.6 to 1.2 V, depending on the layer, so only the mean of many is a prediction. A state's shares are as the DFT code divides it among the atoms, and another division would give other shares.", "zero_of_the_shifts": "The blank only adds HfO₂ to HfO₂, which should shift nothing, yet its vacuum step lies 0.26 ± 0.05 V from that of the stack with no layer, for an unknown cause. So the zero of these shifts is unsure by about that much, and those from the blank were mostly more negative than the measured ones. This layer's mean shift is negative from the blank and positive from the stack with no layer, so the calculation doesn't show which way it moves a threshold.", "threshold_shift_of_all_cells_V": {"mean": -0.136, "standard_error": 0.065, "cells": 128, "mean_from_the_stack_with_no_layer": 0.129}, "r2SCAN": {"vacuum_step_hafnia_less_silica_eV": -1.954, "slab_gap_eV": 3.003, "highest_filled_state_shares": {"Si": 0.0, "O": 0.92, "Hf": 0.04, "Pa": 0.03, "Ga": 0.0}, "lowest_empty_state_shares": {"Si": 0.0, "O": 0.1, "Hf": 0.01, "Pa": 0.89, "Ga": 0.0}, "threshold_shift_V": 0.794, "largest_force_left_eV_per_angstrom": 1.351, "dopants": {"Ga": {"effective_coordination_number": 3.93, "oxygen_bond_angstrom": 1.822, "share_of_its_oxygens_on_Si": 0.88, "share_of_its_oxygens_on_Hf": 0.25}, "Pa": {"effective_coordination_number": 4.64, "oxygen_bond_angstrom": 2.128, "share_of_its_oxygens_on_Si": 0.19, "share_of_its_oxygens_on_Hf": 0.69}}, "Si_O_Si_bridges": 42, "oxygens_on_one_Si": 12, "O_O_bonds": 0}, "structure_from_the_learned_potentials": {"cell_angstrom": [10.5, 10.5, 30.0], "elements": "Si Si O O Si O Si O Si Si O O O O O O Si O O Si O O Si O O O O O Si O O O O Si O O Si Si O O Si O Si Si O O Si Si O O O O O O Si O O O O O O O Si O O Si O Si Si O O Si O O O O O O Hf O Hf O O O Hf O O O O O O O Hf O O Hf O O O Hf O Hf Hf Hf Hf O Hf O Hf Hf O Hf O O O O O Hf O O Hf Hf O O Hf Hf O O O O O O O O O Hf Hf O O O Hf O Hf Hf O O Pa O O O O Ga O O O O O O O Pa O Ga O O Pa Pa O Pa O Pa", "tags": "01010000111000011101111001001111111001100001110001010110001110011110111022211112211121111122122211112122122121122121211221212111121112221121111211111111111111111111111111", "positions_angstrom": [[4.026, 0.804, 6.313], [9.338, 3.578, 10.762], [7.85, 9.579, 5.466], [6.407, 7.453, 10.249], [6.425, 9.243, 6.224], [7.815, 1.216, 8.68], [9.622, 6.257, 6.142], [5.628, 2.714, 8.96], [3.603, 8.699, 9.86], [2.121, 10.328, 13.393], [1.459, 5.754, 11.801], [0.784, 2.546, 5.622], [5.471, 4.987, 5.673], [0.204, 5.222, 5.441], [9.85, 6.064, 7.76], [4.449, 7.743, 8.773], [7.001, 2.225, 9.701], [2.339, 9.593, 9.335], [6.724, 6.075, 7.734], [5.729, 6.667, 9.009], [10.367, 4.474, 9.899], [3.454, 3.657, 10.288], [1.073, 1.701, 11.235], [9.876, 7.841, 5.795], [8.093, 5.905, 5.632], [4.584, 9.636, 10.821], [2.8, 4.302, 5.561], [1.184, 4.244, 7.634], [6.576, 7.18, 11.842], [6.705, 1.611, 11.151], [1.543, 6.324, 9.207], [1.834, 1.632, 9.796], [10.016, 2.082, 10.951], [4.616, 3.965, 9.263], [5.353, 5.301, 9.773], [3.598, 0.368, 7.846], [8.024, 10.09, 8.59], [1.452, 6.929, 10.719], [5.691, 5.944, 12.388], [4.524, 2.376, 6.156], [1.084, 0.961, 5.925], [5.212, 10.276, 5.84], [9.383, 9.387, 6.036], [9.161, 8.455, 11.167], [6.211, 3.668, 13.573], [1.405, 0.312, 12.006], [1.238, 4.073, 6.022], [2.177, 0.593, 8.635], [4.113, 4.438, 7.813], [3.647, 4.231, 13.181], [6.049, 7.687, 5.826], [2.85, 7.719, 10.912], [2.629, 0.649, 5.444], [8.431, 9.378, 10.031], [5.108, 4.865, 13.516], [6.734, 9.429, 7.826], [9.28, 9.691, 7.642], [1.032, 0.646, 7.512], [8.006, 3.486, 9.856], [0.595, 9.035, 17.46], [0.079, 7.809, 10.742], [10.432, 10.447, 5.343], [4.257, 4.004, 6.256], [8.935, 9.312, 15.067], [8.228, 7.243, 11.796], [10.038, 8.857, 13.931], [9.466, 9.342, 12.497], [0.467, 5.274, 8.654], [4.858, 9.657, 12.435], [6.034, 8.511, 12.723], [0.975, 9.543, 14.218], [6.55, 6.152, 6.139], [5.51, 9.885, 23.845], [7.976, 8.465, 22.502], [2.96, 10.008, 23.958], [8.148, 6.797, 20.572], [7.852, 3.077, 16.342], [0.281, 1.279, 21.938], [2.105, 3.152, 18.158], [10.483, 10.036, 24.001], [9.812, 1.462, 23.648], [5.351, 6.361, 19.683], [0.208, 8.141, 21.938], [0.45, 4.487, 14.149], [9.579, 4.799, 23.515], [2.345, 3.268, 16.205], [5.407, 8.283, 21.737], [10.402, 6.715, 19.109], [1.924, 6.643, 16.147], [0.231, 4.949, 21.778], [3.072, 6.666, 23.886], [8.0, 4.614, 22.331], [4.71, 1.367, 19.87], [0.575, 3.125, 23.795], [8.445, 6.491, 23.976], [6.732, 10.07, 22.275], [7.533, 6.565, 14.189], [8.593, 10.141, 20.385], [5.36, 5.071, 21.873], [1.603, 2.878, 14.487], [5.54, 1.409, 22.039], [4.216, 8.102, 19.916], [4.215, 8.348, 23.396], [1.905, 3.121, 22.269], [7.201, 10.075, 18.658], [2.728, 8.375, 21.982], [1.616, 10.071, 22.352], [5.867, 8.51, 18.586], [4.267, 1.162, 23.649], [9.928, 1.102, 19.782], [0.455, 4.127, 18.646], [9.637, 8.14, 23.553], [0.385, 6.551, 23.857], [3.433, 4.786, 18.196], [2.805, 4.913, 22.041], [5.337, 3.344, 19.606], [5.792, 1.852, 24.657], [3.974, 4.904, 20.181], [6.108, 10.393, 20.347], [8.662, 3.071, 24.357], [6.941, 6.44, 22.458], [9.575, 4.732, 19.844], [8.051, 0.981, 22.927], [0.761, 9.824, 20.155], [4.334, 5.049, 23.55], [7.068, 6.763, 18.598], [5.852, 5.561, 17.304], [3.503, 10.078, 19.948], [7.873, 4.803, 18.744], [3.491, 3.126, 23.719], [0.949, 1.359, 18.478], [5.183, 2.297, 15.932], [3.218, 8.059, 18.143], [5.563, 6.878, 23.832], [2.745, 1.257, 22.127], [1.698, 6.575, 22.288], [6.96, 8.26, 15.226], [9.626, 5.536, 16.262], [6.023, 4.404, 24.337], [7.609, 7.259, 16.678], [2.153, 10.185, 18.38], [1.603, 2.855, 12.239], [9.644, 8.302, 20.078], [6.852, 2.918, 23.417], [8.507, 8.455, 18.471], [3.419, 9.358, 13.173], [3.899, 6.604, 16.622], [4.774, 5.642, 14.922], [2.693, 1.105, 14.219], [2.846, 6.612, 20.38], [9.242, 2.833, 20.369], [6.495, 1.981, 12.91], [5.348, 0.479, 13.283], [3.464, 1.459, 18.224], [8.979, 4.27, 12.165], [6.84, 10.21, 16.329], [0.02, 1.861, 15.112], [7.842, 1.42, 14.032], [4.998, 8.422, 15.617], [4.59, 0.423, 15.801], [6.056, 1.287, 18.298], [2.602, 4.356, 11.708], [8.808, 0.839, 18.041], [2.949, 10.077, 16.494], [10.418, 7.251, 16.835], [9.125, 5.275, 14.074], [10.218, 7.285, 14.255], [6.308, 3.489, 17.604], [2.728, 3.122, 20.289], [8.7, 1.094, 15.801]]}, "structure_after_r2SCAN": {"cell_angstrom": [10.5, 10.5, 30.0], "elements": "Si Si O O Si O Si O Si Si O O O O O O Si O O Si O O Si O O O O O Si O O O O Si O O Si Si O O Si O Si Si O O Si Si O O O O O O Si O O O O O O O Si O O Si O Si Si O O Si O O O O O O Hf O Hf O O O Hf O O O O O O O Hf O O Hf O O O Hf O Hf Hf Hf Hf O Hf O Hf Hf O Hf O O O O O Hf O O Hf Hf O O Hf Hf O O O O O O O O O Hf Hf O O O Hf O Hf Hf O O Pa O O O O Ga O O O O O O O Pa O Ga O O Pa Pa O Pa O Pa", "tags": "01010000111000011101111001001111111001100001110001010110001110011110111022211112211121111122122211112122122121122121211221212111121112221121111211111111111111111111111111", "positions_angstrom": [[4.026, 0.804, 6.313], [9.364, 3.584, 10.814], [7.85, 9.579, 5.466], [6.494, 7.446, 10.24], [6.425, 9.243, 6.224], [7.815, 1.216, 8.68], [9.622, 6.257, 6.142], [5.628, 2.714, 8.96], [3.685, 8.743, 9.869], [2.351, 10.432, 13.311], [1.474, 5.824, 11.76], [0.784, 2.546, 5.622], [5.471, 4.987, 5.673], [0.204, 5.222, 5.441], [9.85, 6.064, 7.76], [4.51, 7.776, 8.778], [7.002, 2.212, 9.685], [2.389, 9.63, 9.39], [6.724, 6.075, 7.734], [5.765, 6.682, 9.015], [10.36, 4.482, 9.905], [3.507, 3.658, 10.302], [1.13, 1.752, 11.202], [9.876, 7.841, 5.795], [8.093, 5.905, 5.632], [4.709, 9.654, 10.807], [2.8, 4.302, 5.561], [1.184, 4.244, 7.634], [6.701, 7.217, 11.831], [6.682, 1.494, 11.074], [1.591, 6.3, 9.172], [1.837, 1.689, 9.744], [10.056, 2.09, 10.988], [4.647, 3.983, 9.25], [5.366, 5.32, 9.778], [3.598, 0.368, 7.846], [8.024, 10.09, 8.59], [1.515, 6.976, 10.648], [5.77, 6.015, 12.393], [4.524, 2.376, 6.156], [1.084, 0.961, 5.925], [5.212, 10.276, 5.84], [9.383, 9.387, 6.036], [9.256, 8.493, 11.102], [6.142, 3.621, 13.335], [1.558, 0.386, 11.966], [1.238, 4.073, 6.022], [2.177, 0.593, 8.635], [4.113, 4.438, 7.813], [3.611, 4.368, 13.184], [6.049, 7.687, 5.826], [2.923, 7.728, 10.886], [2.629, 0.649, 5.444], [8.455, 9.413, 10.031], [5.161, 4.892, 13.443], [6.734, 9.429, 7.826], [9.28, 9.691, 7.642], [1.032, 0.646, 7.512], [7.989, 3.466, 9.973], [1.028, 9.167, 17.905], [0.159, 7.868, 10.621], [10.432, 10.447, 5.343], [4.257, 4.004, 6.256], [9.282, 9.512, 14.957], [8.356, 7.277, 11.748], [10.308, 8.967, 13.815], [9.66, 9.39, 12.406], [0.467, 5.274, 8.654], [5.036, 9.716, 12.414], [6.219, 8.578, 12.701], [1.238, 9.634, 14.169], [6.55, 6.152, 6.139], [6.148, 10.164, 23.656], [8.614, 8.745, 22.313], [3.599, 10.287, 23.769], [8.663, 6.989, 20.386], [8.422, 3.459, 15.951], [0.888, 1.653, 21.728], [2.611, 3.346, 18.033], [11.122, 10.315, 23.812], [10.45, 1.741, 23.459], [5.811, 6.621, 19.416], [0.779, 8.333, 21.694], [0.683, 4.624, 14.184], [10.217, 5.078, 23.326], [2.926, 3.08, 16.021], [6.035, 8.58, 21.548], [10.869, 6.84, 18.885], [2.291, 6.927, 16.191], [0.852, 5.195, 21.586], [3.71, 6.945, 23.697], [8.638, 4.893, 22.142], [5.42, 1.639, 19.715], [1.214, 3.404, 23.606], [9.083, 6.77, 23.787], [7.37, 10.349, 22.086], [7.754, 6.682, 14.141], [9.37, 10.403, 20.111], [5.974, 5.371, 21.664], [1.886, 3.073, 14.314], [6.178, 1.688, 21.85], [4.794, 8.386, 19.792], [4.853, 8.627, 23.207], [2.543, 3.4, 22.08], [7.818, 10.326, 18.416], [3.366, 8.654, 21.793], [2.255, 10.35, 22.163], [6.462, 8.792, 18.525], [4.905, 1.441, 23.46], [10.482, 1.486, 19.569], [0.954, 4.223, 18.598], [10.275, 8.42, 23.364], [1.023, 6.83, 23.668], [3.856, 5.024, 18.009], [3.444, 5.192, 21.852], [5.878, 3.654, 19.419], [6.431, 2.131, 24.468], [4.525, 5.166, 19.989], [6.855, 10.719, 20.162], [9.301, 3.35, 24.168], [7.579, 6.719, 22.269], [10.069, 5.02, 19.76], [8.689, 1.26, 22.738], [1.555, 10.164, 20.176], [4.973, 5.328, 23.361], [7.617, 7.049, 18.481], [6.389, 5.757, 17.144], [4.211, 10.407, 19.834], [8.444, 5.075, 18.55], [4.129, 3.405, 23.53], [1.577, 1.572, 18.358], [5.746, 2.726, 15.887], [3.773, 8.448, 18.068], [6.202, 7.157, 23.643], [3.383, 1.536, 21.938], [2.336, 6.854, 22.098], [7.319, 8.455, 15.15], [10.069, 5.748, 16.22], [6.661, 4.683, 24.148], [8.166, 7.506, 16.544], [2.759, 10.358, 18.334], [1.661, 2.94, 12.176], [10.522, 8.692, 19.715], [7.49, 3.198, 23.228], [9.052, 8.664, 18.332], [3.587, 9.406, 13.11], [4.339, 6.74, 16.57], [4.949, 5.597, 14.901], [2.957, 1.27, 14.022], [3.37, 6.879, 20.187], [9.602, 3.095, 20.175], [6.622, 1.961, 12.794], [5.521, 0.509, 13.31], [4.115, 1.677, 18.01], [9.094, 4.272, 12.249], [7.298, 10.399, 16.254], [0.371, 1.934, 14.88], [8.098, 1.542, 13.798], [5.42, 8.29, 15.657], [4.57, 1.166, 15.782], [6.751, 1.657, 18.172], [2.636, 4.462, 11.621], [9.387, 1.155, 17.767], [3.243, 10.386, 16.327], [10.792, 7.486, 16.692], [9.336, 5.388, 14.093], [10.449, 7.397, 14.174], [7.022, 3.788, 17.481], [3.284, 3.38, 20.08], [9.012, 1.303, 15.549]]}, "run_times": ["melt and quench of 2 cells with the learned potential PET-MAD, 64 runs (170 atoms): 2,707 to 6,638 s each on 4 vCPUs (AMD EPYC, Intel Xeon).", "r²SCAN relaxation, 128 runs (170 atoms): 291 to 1,567 s each on 16 vCPUs (AMD EPYC, Intel Xeon).", "HSE06 single point, 4 runs (170 atoms): 476 to 1,054 s each on 16 vCPUs (AMD EPYC, Intel Xeon)."]}